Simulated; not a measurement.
{"formula": "Au5Zn3", "space_group": "Immm", "property": "electric field gradients and quadrupole couplings", "method": {"name": "r²SCAN", "program": "dft", "known_error": "These runs use's own PAW data, which differ from the ground state's."}, "notes": ["The gradients are for atoms at rest. Vzz is the tensor's principal value of largest size. A coupling is the size of eQVzz/h, for the isotope's tabulated quadrupole moment Q (Stone, IAEA, INDC(NDS)-0833, 2021). A site's number counts its element's sites in the structure's order.", "Spin–orbit coupling is left out, which can move the gradients at and beside Au. In our tests it moved some heavy elements' by next to nothing, and Bi's in Bi₂Se₃ by over half."], "caution": "Some of these results are doubtful; see the notes after them.", "structure": {"cell": {"a": 3.623, "b": 4.229, "c": 16.896}, "sites": [["Au", "2a", 0, 0, 0], ["Au", "4i", 0, 0, 0.2426], ["Au", "4j", 0.5, 0, 0.382], ["Zn", "2c", 0.5, 0.5, 0], ["Zn", "4j", 0.5, 0, 0.1257]], "relaxed_in": "r²SCAN", "starting_structure": "a calculated one from the Alexandria database"}, "values": {"sites": {"Au1": {"Vzz_1e21_V_per_m2": 11.6, "asymmetry": 0.16, "Vzz_axis": "along a", "isotope": "197Au", "quadrupole_coupling_size_MHz": 154, "highest_NQR_line_MHz": 77.3}, "Au2": {"Vzz_1e21_V_per_m2": -7.2, "asymmetry": 0.99, "isotope": "197Au", "quadrupole_coupling_size_MHz": 95.3, "highest_NQR_line_MHz": 54.8}, "Au3": {"Vzz_1e21_V_per_m2": 9.73, "asymmetry": 0.46, "Vzz_axis": "along a", "isotope": "197Au", "quadrupole_coupling_size_MHz": 129, "highest_NQR_line_MHz": 66.5}, "Zn1": {"Vzz_1e21_V_per_m2": 1.6, "asymmetry": 0.25, "isotope": "67Zn", "quadrupole_coupling_size_MHz": 4.73, "highest_NQR_line_MHz": 1.4}, "Zn2": {"Vzz_1e21_V_per_m2": 1.02, "asymmetry": 0.7, "isotope": "67Zn", "quadrupole_coupling_size_MHz": 3.0, "highest_NQR_line_MHz": 0.835}}}, "ground_state": {"method": "r²SCAN", "program": "dft", "energy_above_hull_meV_per_atom": 19, "magnetic_order": "none"}, "notes_on_the_results": {"notes": ["By Löwdin's projections in the DFT code, Au1's d orbitals hold 9.78 electrons, and dxy + dx²−y² − (dxz + dyz)/2 − dz² is −0.01, with z along the axis of Vzz; Au2's d orbitals hold 9.77 electrons, and dxy + dx²−y² − (dxz + dyz)/2 − dz² is +0.01, with z along the axis of Vzz; Au3's d orbitals hold 9.78 electrons, and dxy + dx²−y² − (dxz + dyz)/2 − dz² is −0.01, with z along the axis of Vzz. These counts move charge from anions to cations, so they compare only between sites with like neighbours, and to about 0.03 electron. A positive imbalance makes Vzz more positive, but uneven p orbitals, which aren't counted, often outweigh it.", "The gradient at Au1, Au2 and Au3 is less sure than the known error says. Those of linear gold(I) were 11 to 38% too small, and those of square-planar gold(III) up to 1.9 mm/s off, most of all where the measured one is near zero.", "At Zn1 and Zn2, a coarser mesh of k-points may change the gradient by up to a quarter, or by 0.04 × 10²¹ V/m² where it is small.", "Where the asymmetry is near 1, Vzz's sign and axis say little.", "The remaining notes are on the crystal's structure and ground state.", "The crystal lies 19 meV per atom above another structure of this formula, one from the Materials Project in space group Ibam."]}, "run_times": {"this_property": ["r²SCAN single point with electric field gradients (8 atoms, 3,072 k-points): 42 s on 4 vCPUs (Intel Xeon).", "r²SCAN single point with electric field gradients on a coarser k-mesh as a check (8 atoms, 1,620 k-points): 76 s on 4 vCPUs (Intel Xeon).", "r²SCAN single point (8 atoms, 675 k-points): 75 s on 4 vCPUs (Intel Xeon).", "Together these used 13 vCPU-minutes."]}}